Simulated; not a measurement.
{"formula": "Li2In2TeS3", "space_group": "C2", "property": "refractive index and optical absorption", "method": {"name": "r²SCAN+rVV10 by independent particles, moved to HSE06's gap, without excitons, local fields, phonons or spin–orbit coupling", "program": "dft", "known_error": "In our tests on 54 crystals with direct gaps over 1.2 eV, it missed the refractive index measured below the gap by 3% on average, while Abbe numbers were about a quarter too high, and absorption near the edge was often only half the measured."}, "notes": ["If p, d or f levels of Te form a band edge, spin–orbit coupling mixes them, which can shrink the spread between polarisations.", "The onsets share the error of HSE06's gap. In our tests on 150 semiconductors to which it gave 1 to 4 eV, HSE06 missed the measured gap by 0.3 eV on average, and was up to about 1 eV too narrow in ionic ones.", "The remaining notes are on the crystal's structure and ground state.", "The gap in r²SCAN+rVV10 is typically 20 to 30% too narrow, by our tests."], "caution": "Some of these results are doubtful; see the notes after them.", "values": {"refractive_index_at_long_wavelengths": 2.31, "electronic_permittivity": 5.33, "refractive_index_at_589_nm": 2.46, "refractive_index_at_589_nm_by_polarisation": {"at 29° from a": 2.43, "along b": 2.47, "at 55° from c": 2.47}, "birefringence_at_long_wavelengths": 0.039, "birefringence_at_589_nm": 0.047, "abbe_number": 10, "onset_of_direct_absorption_at_1_per_μm_eV": 2.84, "onset_above_band_gap_eV": 0.09, "onset_of_direct_absorption_at_10_per_μm_eV": 3.53, "direct_absorption_at_589_nm_per_μm": 0, "efficiency_of_an_ideal_solar_cell_0.5_μm_thick_by_direct_absorption_percent": 6.4}, "structure": {"cell": {"a": 12.818, "b": 5.789, "c": 5.956, "beta": 116.59}, "sites": [["Li", "4c", 0.1426, 0, 0.8621], ["In", "4c", 0.127, 0.4575, 0.388], ["Te", "2a", 0, 0.7522, 0], ["S", "2b", 0, 0.2079, 0.5], ["S", "4c", 0.2498, 0.7157, 0.7446]], "relaxed_in": "r²SCAN+rVV10", "starting_structure": "a calculated one, made by putting other elements into a structure from the Materials Project or the Crystallography Open Database and relaxing it with the learned potential PET-OMat"}, "ground_state": {"method": "r²SCAN+rVV10", "program": "dft", "energy_above_hull_meV_per_atom": 20, "magnetic_order": "none"}, "notes_on_the_results": {"notes": ["Every transition is moved up by 0.51 eV, which makes the least direct gap 2.75 eV, as in HSE06. That is also its band gap.", "The transition across r²SCAN+rVV10's least direct gap, at Γ, is allowed: its Kane energy 2|p|²/m is 2.34 eV, as a mean over polarisations.", "Some polarisation reaches 1 per μm at 2.77 eV, and at 3.07 eV all of them do, a spread of 0.30 eV. The first polarisation lies at 7° from a and the last nearly perpendicular to the ab plane, 89° apart.", "Up to 10 eV, the mean ε₂, smoothed by 0.1 eV, has a peak of 8.2 at 6.1 eV.", "Sunlight (AM1.5G) offers 3.5 mA/cm² above the band gap of 2.75 eV, of which a film 500 nm thick on a mirror, with no reflection at its front, absorbs 2.8. With only the radiative loss of a perfect absorber with that gap, a film's efficiency would be 6.4%.", "Spin–orbit coupling, which is left out, narrows the least direct gap by 0.08 eV, and may move the onsets by as much. The Abbe number would be lower, with the edge so near to blue light."]}, "run_times": {"this_property": ["HSE06 single point with band energies (8 atoms, 48 k-points, bands at 2 k-points): 17 s on 16 vCPUs (AMD EPYC).", "r²SCAN+rVV10 single point with independent-particle optics (8 atoms, 96 k-points, 48-point k-mesh for the optics, 70 bands, k·p interpolation between the k-points): 51 s on 4 vCPUs (AMD EPYC).", "r²SCAN+rVV10 single point with independent-particle optics (8 atoms, 96 k-points, 1 k-point for the optics, 15 empty bands): 38 s on 4 vCPUs (AMD EPYC).", "Together these used 10 vCPU-minutes."]}}